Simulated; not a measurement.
{"formula": "La2RhGe3", "space_group": "P6/mmm", "property": "relaxed structure and formation energy", "method": {"name": "r²SCAN", "program": "dft", "known_error": "On alloys and other crystals with few anions or none in our tests, it missed measured formation enthalpies by 0.05 eV per atom and volumes by 1.5% on average. Its competing phases and elements may have used any of our builds. Put on one zero, their energies agreed within 0.13 meV per atom in nine of ten, but about one magnetic run in fifty ended in another state."}, "notes": ["A learned potential took the relaxation's first steps, and DFT finished it. No distortion of lower symmetry was looked for, except any that an order of spins or orbitals brings, so the crystal may be unstable against one.", "The hull is built from a list of measured and predicted phases of these elements, in the same method. Most of those were relaxed by a learned potential and then loosely by DFT, which in a few left the potential's cell as it was.", "In our tests the cohesive energies of 22 transition metals missed by 0.4 eV per atom on average, and a compound carries its elements' errors in proportion.", "The states at the Fermi level are averaged over about 0.1 eV.", "A label such as La1 counts that element's sites, in the structure's order.", "The formation energy is relative to double hcp La, fcc Rh and diamond Ge."], "values": {"formation_energy_eV_per_atom": -0.969, "energy_above_hull_meV_per_atom": 0, "cohesive_energy_eV_per_atom": 5.13, "band_gap_eV": 0.0, "states_at_fermi_level_per_eV_per_atom": 0.49, "unenhanced_sommerfeld_coefficient_mJ_per_K2_per_mol_of_atoms": 1.17, "density_g_per_cm3": 7.24, "volume_Å3_per_atom": 22.88, "magnetic_order": "none", "dimensions_of_bonding": 3, "is_polar": false, "nearest_neighbours_Å": {"Rh–Ge": 2.44, "La–Ge": 3.27}, "neighbours": {"La1": "12 Ge at 3.31 Å", "La2": "8 Ge at 3.27 Å and 4 Rh at 3.28 Å", "Rh": "3 Ge at 2.44 Å and 6 La at 3.28 Å", "Ge": "1 Rh at 2.44 Å, 2 Ge at 2.50 Å and 6 La (4 at 3.27 and 2 at 3.31 Å)"}, "lowest_mixture_of_other_formulas": [{"formula": "LaRhGe2", "space_group": "Cmcm", "share_of_atoms": 0.667, "formation_energy_eV_per_atom": -0.931, "structure_is_from": "the Materials Project"}, {"formula": "LaGe", "space_group": "Cmcm", "share_of_atoms": 0.333, "formation_energy_eV_per_atom": -0.942, "structure_is_from": "the Materials Project"}], "energy_above_that_mixture_meV_per_atom": -35}, "structure": {"cell": {"a": 8.558, "c": 4.329}, "sites": [["La", "1a", 0, 0, 0], ["La", "3f", 0.5, 0, 0], ["Rh", "2d", "1/3", "2/3", 0.5], ["Ge", "6m", 0.1686, 0.3372, 0.5]], "relaxed_in": "r²SCAN", "before_relaxation": {"source": "a calculated one, made by putting other elements into a structure from the Materials Project or the Crystallography Open Database and relaxing it with the learned potential PET-OMat", "space_group": "P6/mmm", "cell": {"a": 8.628, "c": 4.289}, "sites": [["La", "1a", 0, 0, 0], ["La", "3f", 0.5, 0, 0], ["Rh", "2d", "1/3", "2/3", 0.5], ["Ge", "6m", 0.1684, 0.3368, 0.5]]}}, "notes_on_the_results": {"notes": ["Learned potentials relaxed some other structures of this formula and put them higher, and DFT didn't calculate them, so one may still be lower. The nearest is in space group Pmm2, and is estimated to lie about 45 meV per atom higher.", "The relaxed crystal is itself among the listed phases, one built by analogy with a form of La₂RhSi₃.", "No lower state came from starting with parallel or opposed spins."]}, "run_times": {"relaxation_and_ground_state": ["The learned potential PET-MAD, first guess at the structure, which DFT may not use (12 atoms): 9 s on 4 vCPUs (Intel Xeon).", "r²SCAN single point, 10 runs: from 12 s (12 atoms, 128 k-points, spin-polarised, light settings) to 86 s (24 atoms, 4×4×4 k-mesh, spin-polarised, light settings) on 4 vCPUs, summing to 5.1 min.", "r²SCAN relaxation (12 atoms, 225 k-points, 5 steps): 21 s on 4 vCPUs (Intel Xeon 6975P-C).", "r²SCAN single point with band energies (12 atoms, 225 k-points, bands at 98 k-points): 35 s on 4 vCPUs (Intel Xeon 6975P-C).", "Together these used 25 vCPU-minutes."]}}